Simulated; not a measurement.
{"formula": "Cr5Ge3", "space_group": "I4/mcm", "property": "relaxed structure and ground state", "method": {"name": "rev-vdW-DF2", "program": "VASP 6.6.1", "in_general": "The crystal is relaxed with density functional theory in VASP, a plane-wave PAW code, using rev-vdW-DF2, a nonlocal van der Waals functional, with spin. DFT starts from a learned potential's guess (PET-MAD or PET-OMat) where that lies near the starting structure, and from the starting structure too where the guess goes far. A few collinear magnetic orders are tried wherever a moment survives, and the relaxation keeps the starting symmetry unless such an order lowers it. All this is at 0 K, for perfectly ordered crystals, without zero-point energy, spin–orbit coupling or a Hubbard U. VASP gives the energies, forces and stresses, and our own optimiser moves the atoms and the cell, with the stress corrected for the finite cutoff.", "caveats": ["This functional's exchange is a GGA's, which makes a magnetic insulator's gap far too narrow, or closes it. In our test rev-vdW-DF2 gave NiCl₂ 1.0 eV, where HSE06 gave 4.2."]}, "notes": ["This functional's exchange is a GGA's, which makes a magnetic insulator's gap far too narrow, or closes it. In our test rev-vdW-DF2 gave NiCl₂ 1.0 eV, where HSE06 gave 4.2."], "structure": {"cell": {"a": 9.279, "c": 4.687}, "sites": [["Cr", "4b", 0, 0.5, 0.25], ["Cr", "16k", 0.0786, 0.235, 0], ["Ge", "4a", 0, 0, 0.25], ["Ge", "8h", 0.1662, 0.6662, 0]], "relaxed_in": "rev-vdW-DF2", "starting_structure": "a calculated one from the Materials Project", "before_relaxation": {"space_group": "I4/mcm", "cell": {"a": 9.321, "c": 4.717}, "sites": [["Cr", "4b", 0, 0.5, 0.25], ["Cr", "16k", 0.0782, 0.2351, 0], ["Ge", "4a", 0, 0, 0.25], ["Ge", "8h", 0.1666, 0.6666, 0]]}}, "values": {"volume_Å3_per_atom": 12.61, "density_g_per_cm3": 7.87, "formation_energy_eV_per_atom": 0.02, "band_gap_eV": 0.0, "magnetic_order": "antiferromagnetic", "net_spin_moment_μB_per_formula_unit": 0.0, "largest_atomic_spin_moment_μB": 0.71}, "notes_on_the_results": {"notes": ["Relaxed Cr₅Ge₃: space group I4/mcm, 16 atoms in the primitive cell, 12.61 Å³ per atom, 7.87 g/cm³", "Neighbours: Cr1 has 10 Cr (2 at 2.34 and 8 at 2.82 Å) and 4 Ge at 2.48 Å. Cr2 has 5 Cr (1 at 2.45, 2 at 2.76 and 2 at 2.82 Å) and 6 Ge (2 at 2.45, 2 at 2.58 and 2 at 2.64 Å). Ge1 has 2 Ge at 2.34 Å (180° apart) and 8 Cr at 2.58 Å. Ge2 has 10 Cr (4 at 2.45, 2 at 2.48 and 4 at 2.64 Å).", "Formation energy: 0.020 eV per atom, from antiferromagnetic bcc Cr (space group Im-3m) and Ge (space group Fd-3m).", "Magnetism: undecided, since the lowest states are too close to rank with confidence. The results here are for one of them, which is antiferromagnetic, with no net moment. Spins are opposed in all of the Cr2–Cr2 pairs at 2.45 Å and in all at 2.76 Å. The moments within atomic spheres, whose radii are about 0.4 of each atom's shortest bond and so grow with it, are Cr2 ±0.71 μB. DFT often gives a metal weak moments that the real one lacks, so these may not be real.", "This is the lowest state found from 80 collinear starts. On the structure relaxed from parallel spins, rougher runs with fewer k-points give the states these energies in meV per magnetic atom, by the share of pairs that are opposed: this order (all of Cr2–Cr2 at 2.43 Å, all at 2.76 Å and all at 3.11 Å), −0.7; all of Cr1–Cr1 at 2.34 Å, all of Cr2–Cr2 at 2.43 Å, all at 2.76 Å and all at 3.11 Å (0.2 to 0.7 μB on Cr), −0.5; all of Cr2–Cr2 at 2.43 Å, all at 2.76 Å and half at 3.11 Å (0.2 to 0.7 μB on only 3/5 of the Cr), −0.4; no moments, 0. With each relaxed and with the full k-points, this state lies 1.4 meV per magnetic atom below the state without moments. The list leaves out further states, from −0.4 up. The atoms that count as magnetic here are 4/5 of the Cr.", "Band gap (rev-vdW-DF2): none, so it is a metal. The density of states at the Fermi level, averaged over about 0.1 eV, is 0.91 per eV per atom."]}, "run_times": {"this_calculation": ["VASP, rev-vdW-DF2 single point, 84 runs: from 99 s (16 atoms, 24 k-points, spin-polarised, light settings) to 57 min (32 atoms, 80 k-points, spin-polarised, light settings) on 32 vCPUs, summing to 16 h.", "The learned potential PET-OMat, finite-difference Hessian to precondition DFT's relaxation, 7 runs (16 atoms): 9 to 22 s each on 4 vCPUs (AMD EPYC), summing to 88 s.", "VASP, rev-vdW-DF2 relaxation, 7 runs (16 atoms): from 7.3 min (160 k-points, 4 steps) to 93 min (160 k-points, spin-polarised, 5 steps) on 32 vCPUs, summing to 4.7 h.", "VASP, rev-vdW-DF2 single point with band energies (16 atoms, 320 k-points, bands at 101 k-points, spin-polarised): 15 min on 32 vCPUs (Intel Xeon).", "Together these used 673 vCPU-hours."]}}